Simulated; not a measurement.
{"formula": "Na4B2O5", "space_group": "C2/c", "property": "Bader charges", "method": {"name": "r²SCAN, with Bader's analysis of the density", "program": "our DFT code", "known_error": "In our tests on over 100 crystals, our DFT code's and VASP's mean charges of an element differed by 0.01 e in the median, and by about 0.3 e at most, in perchlorates, where our DFT code's match a calculation with all the electrons."}, "notes": ["A Bader charge is not an oxidation state: in a salt it's usually smaller, and in an alloy it also counts how the atoms share the space.", "Our own script averages the atoms' charges, and gives any maximum of the density on a bond between two like atoms of a non-metal or metalloid to those atoms.", "The remaining notes are on the crystal's structure and ground state.", "The gap in r²SCAN is typically 20 to 30% too narrow, by our tests."], "values": {"mean_charges_e": {"Na": 0.87, "B": 2.39, "O": -1.65}, "mean_basin_volumes_Å3": {"Na": 8.4, "B": 1.6, "O": 17.2}}, "structure": {"cell": {"a": 10.605, "b": 7.965, "c": 6.213, "beta": 110.46}, "sites": [["Na", "8f", 0.133, 0.0368, 0.4226], ["Na", "8f", 0.1417, 0.3267, 0.7734], ["B", "8f", 0.0914, 0.3377, 0.1669], ["O", "4e", 0, 0.4279, 0.25], ["O", "8f", 0.0452, 0.197, 0.0397], ["O", "8f", 0.2167, 0.4021, 0.2152]], "relaxed_in": "r²SCAN", "starting_structure": "a measured one from the Crystallography Open Database"}, "ground_state": {"method": "r²SCAN", "program": "our DFT code", "energy_above_hull_meV_per_atom": 0, "magnetic_order": "none"}, "run_times": {"this_property": ["Our DFT code, r²SCAN single point with Bader charges (22 atoms, 175 k-points): 9 s on 16 vCPUs (AMD EPYC)."]}}